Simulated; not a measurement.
{"formula": "PdIBr4", "space_group": "P-1", "property": "effective masses", "method": {"name": "r²SCAN+rVV10 without spin–orbit coupling or phonons, as the bare bands' conductivity masses, averaged over each edge's carriers at 300 K", "program": "The DFT code and BoltzTraP2 26.3.1", "known_error": "We have no test on magnets or on bands as narrow as its holes', whose masses depend strongly on the functional, and whose real carriers often hop as small polarons."}, "notes": ["A carrier's mass is the harmonic mean over directions.", "The distance to the next band is the least at one k-point, among the states within 0.1 eV of the edge.", "Spin–orbit coupling on its heavy atoms can change the masses markedly.", "The moments are held in their order, which a real crystal may have lost at 300 K. Another order, even of nearly the same energy, can halve or double a heavy mass.", "Values are capped at 50 mₑ. A heavier mass is only rough, and the interpolation's noise can make it far too light.", "The remaining notes are on the crystal's structure and ground state.", "Without a U, the gap in r²SCAN+rVV10 of a compound with moments on an open d shell can be several times too narrow.", "r²SCAN+rVV10 can choose the wrong magnetic order, or give one to a crystal that really has none."], "caution": "Some of these results are doubtful; see the notes after them.", "structure": {"cell": {"a": 6.594, "b": 7.207, "c": 9.022, "alpha": 70.22, "beta": 79.82, "gamma": 82.84}, "sites": [["Pd", "2i", 0.2299, 0.4692, 0.1098], ["I", "2i", 0.1981, 0.8912, 0.339], ["Br", "2i", 0.0078, 0.3806, 0.7051], ["Br", "2i", 0.0967, 0.7307, 0.8832], ["Br", "2i", 0.3664, 0.2119, 0.3507], ["Br", "2i", 0.4499, 0.3116, 0.9266]], "relaxed_in": "r²SCAN+rVV10", "starting_structure": "a calculated one from the Alexandria database"}, "values": {"electron_mass_mₑ": 1.7, "electron_masses_by_direction_mₑ": {"at 2° from [1−11]": 0.67, "at 23° from [11−1]": 4.9, "at 17° from [011]": 17}, "electron_mass_within_layers_mₑ": 2.2, "electron_density_of_states_mass_mₑ": 3.1, "effective_density_of_conduction_states_at_300_K_per_cm3": 1.4e+20, "distance_to_the_next_conduction_band_of_its_spin_eV": 0.22, "hole_mass_mₑ": 8.2, "hole_masses_by_direction_mₑ": {"at 25° from a": 3.7, "at 9° from [11−1]": 13, "at 19° from [011]": "over 50"}, "hole_mass_within_layers_mₑ": 7.4, "hole_density_of_states_mass_mₑ": 6.6, "effective_density_of_valence_states_at_300_K_per_cm3": 4.2e+20, "distance_to_the_next_valence_band_of_its_spin_eV": 0.06}, "ground_state": {"method": "r²SCAN+rVV10", "program": "dft", "energy_above_hull_meV_per_atom": 52, "magnetic_order": "antiferromagnetic", "kind_of_order_is_decided_in_this_method": false}, "notes_on_the_results": {"notes": ["Holes: 3.68 mₑ at 25° from a, 12.7 at 9° from [11−1] and 58 at 19° from [011], with a harmonic mean of 8.16. Within the layers the mass runs from 4.10 mₑ at 9° from the normal to the bc plane to 36.2 at 3° from b, with a harmonic mean of 7.36. Their density-of-states mass, with all bands and valleys, is 6.58 mₑ. At the edge's own wavevector, the next band of its spin lies 0.11 eV lower. Among the states within 0.1 eV of the edge, that vertical distance falls to about 0.06 eV.", "The gap of these bands, 0.36 eV, is well under HSE06's, 1.18, so their edges may be other states than the real ones, or have other shapes.", "The magnetic cell is twice as large as the crystal's primitive cell. That folds the bands, so the next band can be the same one, brought from another wavevector.", "The remaining notes are on the crystal's structure and ground state.", "The crystal's relaxation began in space group C2/c with 12 atoms in the primitive cell, and didn't keep that symmetry.", "The magnetic order is undecided, since the lowest states are too close to rank with confidence."]}, "run_times": {"this_property": ["r²SCAN+rVV10 single point with band energies, 6 runs (24 atoms, 72 k-points, spin-polarised): from 37 s (bands at 1 k-point) to 5.0 min (bands at 269 k-points) on 16 vCPUs, summing to 16 min.", "BoltzTraP2, band interpolation and Boltzmann transport (24 atoms, 16 bands, 574 irreducible k-points): 6 s on 4 vCPUs (AMD EPYC).", "Together these used 4.2 vCPU-hours."]}}